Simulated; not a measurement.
{"formula": "Ag3NbTe4", "space_group": "P-43m", "property": "electronic permittivity and Born charges", "method": {"name": "HSE06 perturbation theory, with the ions held, on the structure from r²SCAN+rVV10", "program": "dft", "known_error": "In our tests of HSE06 on 19 crystals without moments, the electronic permittivity was typically 2% from the measured one, and at worst 35% too low."}, "notes": ["The indices and the reflectance, at normal incidence, hold well below the gap and above the vibrations, and the polarisability is by Clausius and Mossotti's relation.", "Tensors have x along a and y in the plane of a and b, and a Born tensor is that of the atom at its site's listed position, with a row for each direction of the field.", "The structure's stability wasn't tested in HSE06.", "The values leave out spin–orbit coupling.", "The remaining notes are on the crystal's structure and ground state.", "r²SCAN+rVV10 puts Cu's and Ag's filled d levels too high, so such a compound's gap is typically 0.6 to 1.1 eV too narrow, and can close."], "caution": "Some of these results are doubtful; see the notes after them.", "values": {"electronic_permittivity": 6.7, "refractive_index": 2.59, "principal_refractive_indices": [2.589, 2.589, 2.589], "birefringence": 0.0, "reflectance_below_the_gap": 0.196, "electronic_polarisability_Å3_per_formula_unit": 39.8, "electronic_permittivity_tensor": [[6.7, 0, 0], [0, 6.7, 0], [0, 0, 6.7]], "born_charges_e": [{"site": "Ag", "mean": 0.32, "tensor": [[0.44, 0, 0], [0, 0.26, 0], [0, 0, 0.26]]}, {"site": "Nb", "mean": 1.37}, {"site": "Te", "mean": -0.58, "tensor": [[-0.58, -0.63, -0.63], [-0.63, -0.58, -0.63], [-0.63, -0.63, -0.58]]}]}, "structure": {"cell": {"a": 6.336}, "sites": [["Ag", "3c", 0, 0.5, 0.5], ["Nb", "1b", 0.5, 0.5, 0.5], ["Te", "4e", 0.2533, 0.2533, 0.2533]], "relaxed_in": "r²SCAN+rVV10", "starting_structure": "a calculated one, made by putting other elements into a structure from the Materials Project or the Crystallography Open Database and relaxing it with the learned potential PET-OMat"}, "ground_state": {"method": "r²SCAN+rVV10", "program": "dft", "energy_above_hull_meV_per_atom": 9, "magnetic_order": "none"}, "notes_on_the_results": {"notes": ["Where the gap without exact exchange is narrow or closed, as it is here, HSE06's electronic permittivity can be far off."]}, "run_times": {"this_property": ["HSE06 single point (8 atoms, 3×3×3 k-mesh): 12 s on 16 vCPUs (AMD EPYC).", "HSE06 DFPT permittivity and Born charges with their ground state (8 atoms, 3×3×3 k-mesh, further k-points of its own for the field's response): 76 s on 16 vCPUs (AMD EPYC).", "Together these used 23 vCPU-minutes."]}}